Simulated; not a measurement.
{"formula": "Mn2Fe5Al", "space_group": "I4/mmm", "property": "electric field gradients and quadrupole couplings", "method": {"name": "r²SCAN", "program": "dft", "known_error": "In our tests on 74 crystals, none a known magnet or with a U, 83 quadrupole couplings lay typically 10% from the measured ones, but small ones can be far off, and in four salts with nearly degenerate d orbitals Fe's Mössbauer splittings were mostly 1.6 to 3 times too large."}, "notes": ["The gradients are for atoms at rest. Vzz is the tensor's principal value of largest size. A coupling is the size of eQVzz/h, for the isotope's tabulated quadrupole moment Q (Stone, IAEA, INDC(NDS)-0833, 2021). A site's number counts its element's sites in the structure's order.", "The remaining notes are on the crystal's structure and ground state.", "r²SCAN puts the magnetic metals Cr, Fe and Co too low in energy beside many of their compounds, so one that has been made can seem unstable, most of all where that element is among its competing phases.", "A non-collinear magnetic order, of which none was calculated, may be lower.", "r²SCAN can give a metal moments that are too large, or that the real one lacks, and can choose the wrong order."], "caution": "Some of these results are doubtful; see the notes after them.", "values": {"sites": {"Mn": {"Vzz_1e21_V_per_m2": -4.05, "asymmetry": 0.0, "isotope": "55Mn", "quadrupole_coupling_size_MHz": 32.3, "highest_NQR_line_MHz": 9.7}, "Fe1": {"Vzz_1e21_V_per_m2": -6.93, "asymmetry": 0.0}, "Fe2": {"Vzz_1e21_V_per_m2": -3.51, "asymmetry": 0.31}, "Al": {"Vzz_1e21_V_per_m2": -0.35, "asymmetry": 0.0, "Vzz_axis": "along c", "isotope": "27Al", "quadrupole_coupling_size_MHz": 1.25, "highest_NQR_line_MHz": 0.376}}}, "structure": {"cell": {"a": 3.556, "c": 15.736}, "sites": [["Mn", "4e", 0, 0, 0.2473], ["Fe", "2a", 0, 0, 0], ["Fe", "8g", 0, 0.5, 0.1225], ["Al", "2b", 0, 0, 0.5]], "relaxed_in": "r²SCAN", "starting_structure": "a calculated one from the Alexandria database"}, "ground_state": {"method": "r²SCAN", "program": "dft", "energy_above_hull_meV_per_atom": 59, "magnetic_order": "ferrimagnetic"}, "notes_on_the_results": {"notes": ["By Löwdin's projections, Al's p orbital along the axis of Vzz holds 1.02 electrons, and the two across it 0.91 each on average. These counts move charge from anions to cations, so they compare only between sites with like neighbours, and to about 0.03 electron. In our tests an imbalance of under 0.2 electron followed the gradient poorly.", "At Mn, Fe1 and Fe2, a coarser mesh of k-points may change the gradient by up to a quarter, or by 0.04 × 10²¹ V/m² where it is small.", "The gradients are those of the magnetic state, whose order, uneven filling of the orbitals or slight distortion can give a site a gradient or an asymmetry that the structure's symmetry forbids. Where it makes a site's atoms differ, the largest is given. Vzz runs from −4.05 to −1.04 at Mn and from −3.51 to +2.31 at Fe2. An NQR line leaves out the hyperfine field of that order, which would split it.", "The remaining notes are on the crystal's structure and ground state.", "The crystal's relaxation moved far from the starting structure.", "In its magnetic order, a distortion shifts atoms by up to 0.05 Å, which is averaged out in the structure that is given."]}, "run_times": {"this_property": ["r²SCAN single point with electric field gradients, 2 runs (8 atoms, spin-polarised): 50 s (1,944 k-points) and 99 s (4,096 k-points) on 16 vCPUs (AMD EPYC).", "r²SCAN single point (8 atoms, 864 k-points, spin-polarised): 2.2 min on 4 vCPUs (AMD EPYC).", "Together these used 49 vCPU-minutes."]}}